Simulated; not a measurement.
{"formula": "Ba2CePuO6", "space_group": "P2_1/c", "property": "magnetic ground state among collinear orders", "method": {"name": "r²SCAN", "program": "dft", "known_error": "On compounds of Ce, Yb and the actinides in our tests, it told rightly whether a magnet has a net moment or is an antiferromagnet in 29 of 41, and gave moments to 30 of 43 that have no magnetic order."}, "notes": ["The moments are spins alone, and a site's is that within a sphere whose radius is about 0.4 of its atom's shortest bond.", "The values with spin–orbit coupling rest on a further run, with no atom moved and the spins started along c. All the others leave it out. A small change in an actinide's spin doesn't show that the coupling matters little.", "A partly filled 5f shell has several states in r²SCAN, and a calculation can end in one that is up to 0.1 eV per atom above the lowest, with another gap and another ranking of the magnetic orders.", "The moments on plutonium are the spins alone, without the orbital moment, which opposes the spin and is usually as large or larger. The real moments on plutonium, and their order, may be quite different, or they may vanish.", "r²SCAN puts the filled 5f levels of plutonium too high and the empty ones too low, so the real gap may be much wider than r²SCAN's, as it was by 1.5 to 2 eV in our tests of three dioxides.", "With spin–orbit coupling a gap in r²SCAN is usually too narrow, so it needn't be nearer the real one than the gap without."], "caution": "Some of these results are doubtful; see the notes after them.", "structure": {"cell": {"a": 6.247, "b": 6.199, "c": 10.788, "beta": 125.61}, "sites": [["Ba", "4e", 0.2581, 0.0147, 0.7488], ["Ce", "2a", 0, 0, 0], ["Pu", "2d", 0.5, 0, 0.5], ["O", "4e", 0.1742, 0.0108, 0.2515], ["O", "4e", 0.2781, 0.73, 0.0441], ["O", "4e", 0.3126, 0.2352, 0.0449]], "relaxed_in": "r²SCAN", "starting_structure": "a calculated one from the Alexandria database"}, "values": {"magnetic_order": "ferromagnetic", "kind_of_order_is_decided_in_this_method": false, "net_moment_μB_per_formula_unit": 4.0, "magnetisation_T": 0.27, "site_moments_μB": {"Ce": 0.06, "Pu": 3.53}, "with_spin_orbit": {"sizes_of_spin_moments_μB": {"Pu": 3.34}, "net_spin_moment_μB_per_formula_unit": 3.83}, "without_it_on_the_same_k_points": {"sizes_of_spin_moments_μB": {"Pu": 3.53}, "net_spin_moment_μB_per_formula_unit": 4.0}, "list_of_orders": [{"order": "parallel spins", "energy_meV_per_magnetic_atom": 0}, {"order": "spins opposed in 2/3 of the Pu–Pu pairs at 6.20 Å, half at 6.22 Å and none at 6.25 Å", "energy_meV_per_magnetic_atom": 0.7}, {"order": "spins opposed in 2/3 of the Pu–Pu pairs at 6.20 Å, half at 6.22 Å and all at 6.25 Å", "energy_meV_per_magnetic_atom": 0.8}, {"order": "spins opposed in 1/3 of the Pu–Pu pairs at 6.20 Å, half at 6.22 Å and none at 6.25 Å", "energy_meV_per_magnetic_atom": 1.1}]}, "ground_state": {"method": "r²SCAN", "program": "dft", "energy_above_hull_meV_per_atom": 0}, "notes_on_the_results": {"notes": ["By their coarse meshes of k-points, the list's energies can be several meV off.", "Learned potentials relaxed some other structures of this formula and put them higher, and DFT didn't calculate them, so one may still be lower.", "The magnetic order is undecided, since the lowest states are too close to rank with confidence. One of them has opposed spins and no net moment, and the values are for another.", "This is the lowest state found from eight collinear starts. The list's distances and energies, per Pu, are from rougher runs with fewer k-points, on the structure relaxed from parallel spins. With the full k-points, and relaxed only where that promised a gain, the best other state of short period (spins opposed in 2/3 of the pairs at 6.20 Å, half at 6.22 Å and all at 6.25 Å) lies 0.9 meV per Pu higher. An order that turns over less often, as with two layers up and two down, or unevenly, as with one spin in four, lies closer to parallel spins, at +0.5 meV per Pu with the full k-points, but isn't counted as the best other state. In the rougher runs, an opposed order at +1.7 meV per Pu has a gap in r²SCAN that is 0.07 eV wider than parallel spins'. The list leaves out further states, from +1.2 up."]}}